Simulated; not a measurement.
{"formula": "Ca3WO5Cl2", "space_group": "Pnma", "property": "electric field gradients and quadrupole couplings", "method": {"name": "r²SCAN", "program": "dft", "known_error": "In our tests on 74 crystals, 83 quadrupole couplings of various elements lay typically 10% from the measured ones, and within 25% four times in five, though small ones can be far off."}, "notes": ["The gradients are for atoms at rest. Vzz is the tensor's principal value of largest size. A coupling is the size of eQVzz/h, for the isotope's tabulated quadrupole moment Q (Stone, IAEA, INDC(NDS)-0833, 2021). A site's number counts its element's sites in the structure's order.", "Spin–orbit coupling is left out, which can move the gradients at and beside W. In our tests it moved some heavy elements' by next to nothing, and Bi's in Bi₂Se₃ by over half.", "We haven't compared a gradient at W with measurement, so the known error doesn't cover it.", "The remaining notes are on the crystal's structure and ground state.", "In a wide-gap oxide of Ti, V, Nb, Ta, Mo or W, the gap in r²SCAN is typically 0 to 15% below the measured edge of absorption, by our tests."], "caution": "Some of these results are doubtful; see the notes after them.", "structure": {"cell": {"a": 11.822, "b": 5.588, "c": 11.127}, "sites": [["Ca", "4c", 0.1394, 0.25, 0.1654], ["Ca", "4c", 0.1659, 0.25, 0.6686], ["Ca", "4c", 0.3403, 0.25, 0.9189], ["W", "4c", 0.3092, 0.25, 0.4148], ["O", "4c", 0.456, 0.25, 0.4101], ["O", "8d", 0.2357, 0.5181, 0.0315], ["O", "8d", 0.2403, 0.5228, 0.8001], ["Cl", "4c", 0.0236, 0.25, 0.4153], ["Cl", "4c", 0.4659, 0.25, 0.7122]], "relaxed_in": "r²SCAN", "starting_structure": "a calculated one from the Materials Project"}, "values": {"sites": {"Ca1": {"Vzz_1e21_V_per_m2": -2.2, "asymmetry": 0.45, "isotope": "43Ca", "quadrupole_coupling_size_MHz": 2.17, "highest_NQR_line_MHz": 0.456}, "Ca2": {"Vzz_1e21_V_per_m2": 3.24, "asymmetry": 0.93, "isotope": "43Ca", "quadrupole_coupling_size_MHz": 3.2, "highest_NQR_line_MHz": 0.622}, "Ca3": {"Vzz_1e21_V_per_m2": -1.91, "asymmetry": 0.73, "isotope": "43Ca", "quadrupole_coupling_size_MHz": 1.89, "highest_NQR_line_MHz": 0.381}, "W": {"Vzz_1e21_V_per_m2": 28.2, "asymmetry": 0.0}, "O1": {"Vzz_1e21_V_per_m2": 1.67, "asymmetry": 0.18, "isotope": "17O", "quadrupole_coupling_size_MHz": 1.03, "highest_NQR_line_MHz": 0.308}, "O2": {"Vzz_1e21_V_per_m2": 3.55, "asymmetry": 0.43, "isotope": "17O", "quadrupole_coupling_size_MHz": 2.2, "highest_NQR_line_MHz": 0.638}, "O3": {"Vzz_1e21_V_per_m2": 3.31, "asymmetry": 0.35, "isotope": "17O", "quadrupole_coupling_size_MHz": 2.05, "highest_NQR_line_MHz": 0.6}, "Cl1": {"Vzz_1e21_V_per_m2": -2.24, "asymmetry": 0.84, "Vzz_axis": "along b", "isotope": "35Cl", "quadrupole_coupling_size_MHz": 4.43, "highest_NQR_line_MHz": 2.46}, "Cl2": {"Vzz_1e21_V_per_m2": 1.47, "asymmetry": 0.5, "Vzz_axis": "towards a neighbouring Ca", "isotope": "35Cl", "quadrupole_coupling_size_MHz": 2.9, "highest_NQR_line_MHz": 1.51}}}, "ground_state": {"method": "r²SCAN", "program": "dft", "energy_above_hull_meV_per_atom": 0, "magnetic_order": "none"}, "notes_on_the_results": {"notes": ["By Löwdin's projections, Cl1's p orbital along the axis of Vzz holds 1.87 electrons, and the two across it 1.85 each on average; Cl2's p orbital along the axis of Vzz holds 1.83 electrons, and the two across it 1.85 each on average. These counts move charge from anions to cations, so they compare only between sites with like neighbours, and to about 0.03 electron. In our tests an imbalance of under 0.2 electron followed the gradient poorly.", "Where the asymmetry is near 1, Vzz's sign and axis say little."]}, "run_times": {"this_property": ["r²SCAN single point with electric field gradients (44 atoms, 60 k-points): 23 s on 16 vCPUs (AMD EPYC).", "r²SCAN single point (44 atoms, 60 k-points): 39 s on 16 vCPUs (AMD EPYC).", "Together these used 17 vCPU-minutes."]}}